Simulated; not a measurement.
{"formula": "NbIr", "space_group": "P4/mmm", "property": "formation and cohesive energy", "units": {"formation energy": "eV per atom", "cohesive energy": "eV per atom"}, "notes": ["The measured volume is a single paper's, mostly at room temperature, and other papers' can differ from it by 1 or 2%.", "These energies are for 0 K, without zero-point motion, and without spin–orbit coupling unless their method names it.", "The starting structure is a measured one from the Crystallography Open Database, with 2 atoms in the primitive cell.", "A method without structure_from relaxed the crystal itself. Its time sums all of its runs on this crystal, with any search of magnetic orders. A method with structure_from starts from that ground state, whose runs its time leaves out, and so does one with relaxed_again_from, which then relaxes the crystal by its own method. Runs on elements and free atoms, which many crystals share, are mostly left out too. Machines differ, so like runs' times can differ severalfold. K-points are counted before symmetry."], "calculated": {"the local density approximation": [{"method": "LDA", "program": "our DFT code", "notes": ["Its PAW files were made for PBE, and in tests two programs' LDA formation energies typically differed by 0.01 eV per atom, and by 0.02 in oxides."], "values": {"formation energy": -0.536}, "volume_above_measured_percent": -2.4, "vCPU_hours": 0.077, "longest_run": "Our DFT code, LDA relaxation (2 atoms, 6,936 k-points, 4 steps): 10 s on 4 vCPUs (Intel Xeon)"}], "GGAs": [{"method": "AM05", "program": "VASP 6.6.1", "values": {"formation energy": -0.521}, "volume_above_measured_percent": -1.3}, {"method": "BLYP", "program": "our DFT code", "values": {"formation energy": -0.567}, "volume_above_measured_percent": 7.0, "vCPU_hours": 0.077, "longest_run": "Our DFT code, BLYP relaxation (2 atoms, 6,144 k-points, 4 steps): 10 s on 4 vCPUs (Intel Xeon)"}, {"method": "PBE", "program": "our DFT code", "values": {"formation energy": -0.536}, "volume_above_measured_percent": 2.5, "vCPU_hours": 0.067, "longest_run": "Our DFT code, PBE relaxation (2 atoms, 6,144 k-points, 4 steps): 9 s on 4 vCPUs (Intel Xeon)"}, {"method": "PBEsol", "program": "our DFT code", "values": {"formation energy": -0.531}, "volume_above_measured_percent": -0.7, "vCPU_hours": 0.089, "longest_run": "Our DFT code, PBEsol relaxation (2 atoms, 6,760 k-points, 4 steps): 16 s on 4 vCPUs (Intel Xeon)"}, {"method": "revPBE", "program": "our DFT code", "values": {"formation energy": -0.535}, "volume_above_measured_percent": 3.5, "vCPU_hours": 0.097, "longest_run": "Our DFT code, revPBE relaxation (2 atoms, 6,144 k-points, 4 steps): 15 s on 4 vCPUs (Intel Xeon)"}, {"method": "RPBE", "program": "our DFT code", "values": {"formation energy": -0.534}, "volume_above_measured_percent": 3.9, "vCPU_hours": 0.086, "longest_run": "Our DFT code, RPBE single point (4 atoms, 864 k-points, spin-polarised, light settings): 12 s on 4 vCPUs (Intel Xeon)"}], "GGAs with dispersion forces": [{"method": "BEEF-vdW", "program": "VASP 6.6.1", "values": {"formation energy": -0.534}, "volume_above_measured_percent": 3.1}, {"method": "optB86b-vdW", "program": "VASP 6.6.1", "values": {"formation energy": -0.544}, "volume_above_measured_percent": 0.9}, {"method": "optB88-vdW", "program": "VASP 6.6.1", "values": {"formation energy": -0.563}, "volume_above_measured_percent": 2.6}, {"method": "PBE+D3", "program": "our DFT code", "values": {"formation energy": -0.542}, "volume_above_measured_percent": -0.5, "vCPU_hours": 0.087, "longest_run": "Our DFT code, PBE+D3 relaxation (2 atoms, 6,760 k-points, 4 steps): 10 s on 4 vCPUs (Intel Xeon)"}, {"method": "rev-vdW-DF2", "program": "VASP 6.6.1", "values": {"formation energy": -0.545}, "volume_above_measured_percent": 1.1}, {"method": "revPBE+D3", "program": "our DFT code", "values": {"formation energy": -0.546}, "volume_above_measured_percent": -2.1, "vCPU_hours": 0.073, "longest_run": "Our DFT code, revPBE+D3 relaxation (2 atoms, 2,592 k-points, 6 steps): 8 s on 4 vCPUs (Intel Xeon)"}, {"method": "rVV10", "program": "VASP 6.6.1", "values": {"formation energy": -0.533}, "volume_above_measured_percent": 5.4}, {"method": "vdW-DF-cx", "program": "VASP 6.6.1", "values": {"formation energy": -0.54}, "volume_above_measured_percent": -0.2}, {"method": "vdW-DF2", "program": "VASP 6.6.1", "values": {"formation energy": -0.555}, "volume_above_measured_percent": 10.1}, {"method": "vdW-DF3-opt2", "program": "VASP 6.6.1", "values": {"formation energy": -0.545}, "volume_above_measured_percent": 0.8}], "meta-GGAs": [{"method": "LAK", "program": "VASP 6.6.1", "values": {"formation energy": -0.633}, "volume_above_measured_percent": 4.2}, {"method": "MS2", "program": "VASP 6.6.1", "values": {"formation energy": -0.544}, "volume_above_measured_percent": -0.4}, {"method": "OFR2", "program": "VASP 6.6.1", "notes": ["In our tests this functional took one or more elements, which it isn't run on, to energies that seem too low by over 0.1 eV per atom. A compound could do the same."], "values": {"formation energy": -0.563}, "volume_above_measured_percent": 0.1}, {"method": "revTPSS", "program": "VASP 6.6.1", "notes": ["In our tests this functional took one or more elements, which it isn't run on, to energies that seem too low by over 0.1 eV per atom. A compound could do the same."], "values": {"formation energy": -0.521}, "volume_above_measured_percent": -0.4}, {"method": "r²SCAN", "program": "our DFT code", "values": {"formation energy": -0.588, "cohesive energy": 7.37}, "volume_above_measured_percent": 1.1, "vCPU_hours": 0.17, "longest_run": "Our DFT code, r²SCAN relaxation (2 atoms, 6,760 k-points, 5 steps): 23 s on 4 vCPUs (Intel Xeon)"}, {"method": "r²SCAN", "program": "VASP 6.6.1", "values": {"formation energy": -0.59, "cohesive energy": 7.34}, "volume_above_measured_percent": 1.1}, {"method": "r²SCAN+D3", "program": "our DFT code", "values": {"formation energy": -0.591}, "volume_above_measured_percent": -0.2, "vCPU_hours": 0.13, "longest_run": "Our DFT code, r²SCAN+D3 relaxation (2 atoms, 6,760 k-points, 5 steps): 23 s on 4 vCPUs (Intel Xeon)"}, {"method": "r²SCAN+D4", "program": "our DFT code", "values": {"formation energy": -0.592}, "volume_above_measured_percent": 0.4, "vCPU_hours": 0.14, "longest_run": "Our DFT code, r²SCAN+D4 relaxation (2 atoms, 6,760 k-points, 5 steps): 15 s on 4 vCPUs (Intel Xeon)"}, {"method": "r²SCAN+rVV10", "program": "our DFT code", "values": {"formation energy": -0.581, "cohesive energy": 7.77}, "volume_above_measured_percent": 0.3, "vCPU_hours": 0.18, "longest_run": "Our DFT code, r²SCAN+rVV10 single point (4 atoms, 864 k-points, spin-polarised, light settings): 16 s on 4 vCPUs (Intel Xeon)"}, {"method": "SCAN", "program": "VASP 6.6.1", "values": {"formation energy": -0.681}, "volume_above_measured_percent": -0.4}, {"method": "r²SCAN+rVV10, corrected for spin–orbit coupling", "program": "our DFT code", "structure_from": "r²SCAN+rVV10", "spin_orbit_shift_from": {"formation energy": "r²SCAN+rVV10+SOC in our DFT code"}, "values": {"formation energy": -0.578}, "vCPU_hours": 0.022, "longest_run": "Our DFT code, r²SCAN+rVV10+SOC single point with density of states (2 atoms, 4,608 k-points): 5 s on 16 vCPUs (AMD EPYC)"}, {"method": "r²SCAN, corrected for spin–orbit coupling", "program": "our DFT code", "structure_from": "r²SCAN", "spin_orbit_shift_from": {"formation energy": "r²SCAN+SOC in our DFT code"}, "values": {"formation energy": -0.583}, "vCPU_hours": 0.027, "longest_run": "Our DFT code, r²SCAN+SOC single point with density of states (2 atoms, 4,608 k-points): 6 s on 16 vCPUs (AMD EPYC)"}], "hybrid functionals": [{"method": "B3LYP", "program": "our DFT code", "values": {"formation energy": -0.68}, "volume_above_measured_percent": 3.8, "vCPU_hours": 2.0, "longest_run": "Our DFT code, B3LYP relaxation (2 atoms, 1,372 k-points, 5 steps): 2.2 min on 16 vCPUs (AMD EPYC)"}, {"method": "HSE06", "program": "our DFT code", "values": {"formation energy": -0.651}, "volume_above_measured_percent": -0.3, "vCPU_hours": 1.8, "longest_run": "Our DFT code, HSE06 relaxation (2 atoms, 1,372 k-points, 5 steps): 2.6 min on 16 vCPUs (Intel Xeon)"}, {"method": "HSE06+D3", "program": "our DFT code", "values": {"formation energy": -0.663}, "volume_above_measured_percent": -4.0, "vCPU_hours": 1.6, "longest_run": "Our DFT code, HSE06+D3 relaxation (2 atoms, 1,372 k-points, 6 steps): 1.9 min on 16 vCPUs (AMD EPYC)"}, {"method": "HSEsol", "program": "our DFT code", "values": {"formation energy": -0.648}, "volume_above_measured_percent": -2.1, "vCPU_hours": 2.0, "longest_run": "Our DFT code, HSEsol relaxation (2 atoms, 1,372 k-points, 5 steps): 2.7 min on 16 vCPUs (Intel Xeon)"}, {"method": "PBE0", "program": "our DFT code", "values": {"formation energy": -0.67}, "volume_above_measured_percent": -0.2, "vCPU_hours": 8.3, "longest_run": "Our DFT code, PBE0 single point (2 atoms, 1,372 k-points, spin-polarised): 16 min on 16 vCPUs (Intel Xeon)"}, {"method": "r²SCAN0", "program": "our DFT code", "values": {"formation energy": -0.72}, "volume_above_measured_percent": -0.7, "vCPU_hours": 2.3, "longest_run": "Our DFT code, r²SCAN0 relaxation (2 atoms, 1,372 k-points, 5 steps): 2.6 min on 16 vCPUs (AMD EPYC)"}, {"method": "r²SCANh", "program": "our DFT code", "values": {"formation energy": -0.64}, "volume_above_measured_percent": 0.3, "vCPU_hours": 1.7, "longest_run": "Our DFT code, r²SCANh relaxation (2 atoms, 1,372 k-points, 6 steps): 3.1 min on 16 vCPUs (AMD EPYC)"}, {"method": "HSE06, corrected for spin–orbit coupling", "program": "our DFT code", "structure_from": "HSE06", "spin_orbit_shift_from": {"formation energy": "r²SCAN+SOC in our DFT code"}, "values": {"formation energy": -0.647}, "vCPU_hours": 0.031, "longest_run": "Our DFT code, r²SCAN+SOC single point with density of states (2 atoms, 4,608 k-points): 7 s on 16 vCPUs (AMD EPYC)"}]}}